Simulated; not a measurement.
{"formula": "TmO(OH)", "space_group": "P2_1/m", "property": "refractive index and optical absorption", "method": {"name": "r²SCAN by independent particles, moved to HSE06's gap, without excitons, local fields, phonons or spin–orbit coupling", "program": "our DFT code", "known_error": "We have no test with 4f electrons held in the core, and in our tests on 54 other crystals with direct gaps over 1.2 eV, it missed the refractive index measured below the gap by 3% on average."}, "notes": ["The 4f electrons of Tm are held in the core, so every transition from or to them is missing, and the real crystal can absorb light below these onsets.", "The remaining notes are on the crystal's structure and ground state.", "Tm is calculated as trivalent, with its 4f electrons held in the core, so their moment and levels are left out. Its PAW file is pslibrary's, regenerated with an added f projector that was set by agreement with VASP.", "Tm's empty 4f level may really lie below the conduction band, and narrow the gap.", "The gap in r²SCAN is usually too narrow, unless a real 4f level lies inside it."], "caution": "The crystal's structure or ground state is in some doubt; see the notes after the results.", "values": {"refractive_index_at_long_wavelengths": 1.82, "electronic_permittivity": 3.33, "refractive_index_at_589_nm": 1.85, "refractive_index_at_589_nm_by_polarisation": {"perpendicular to the ab plane": 1.81, "along b": 1.86, "along a": 1.86}, "birefringence_at_long_wavelengths": 0.048, "birefringence_at_589_nm": 0.049, "abbe_number": 55, "onset_of_direct_absorption_at_1_per_μm_eV": 6.3, "onset_above_band_gap_eV": 0.52, "onset_of_direct_absorption_at_10_per_μm_eV": 6.77, "direct_absorption_at_589_nm_per_μm": 0, "efficiency_of_an_ideal_solar_cell_0.5_μm_thick_by_direct_absorption_percent": 0.0}, "structure": {"cell": {"a": 4.239, "b": 3.552, "c": 5.837, "beta": 109.2}, "sites": [["Tm", "2e", 0.1673, 0.25, 0.3115], ["O", "2e", 0.7329, 0.25, 0.4472], ["O", "2e", 0.7509, 0.25, 0.9379], ["H", "2e", 0.517, 0.25, 0.9195]], "relaxed_in": "r²SCAN", "starting_structure": "a calculated one from the Open Quantum Materials Database"}, "ground_state": {"method": "r²SCAN", "program": "our DFT code", "energy_above_hull_meV_per_atom": 0, "magnetic_order_without_4f_moments": "none"}, "notes_on_the_results": {"notes": ["Every transition is moved up by 1.02 eV, which makes the least direct gap 5.82 eV, as in HSE06. The band gap in HSE06 is 5.78 eV, and without phonons nothing is absorbed between the two.", "The transition across r²SCAN's least direct gap, at Γ, is weak: its Kane energy 2|p|²/m is 0.79 eV, as a mean over polarisations. The first transition at that point whose mean Kane energy is 1 eV or more lies 0.50 eV higher.", "Direct absorption that is under 1 per μm, but can still matter in a thick piece, begins at the least direct gap of 5.82 eV.", "Some polarisation reaches 1 per μm at 5.87 eV, and at 6.55 eV all of them do, a spread of 0.69 eV. The first polarisation lies along a and the last nearly perpendicular to the ab plane, 87° apart.", "Up to 13 eV, the mean ε₂, smoothed by 0.1 eV, has peaks of 4.5 at 10.1 eV and 5.5 at 12.5 eV.", "The onsets share the error of HSE06's gap. In our tests on crystals other than halides to which it gave 4 to 6 eV, HSE06 missed 14 measured band gaps by 0.4 eV on average, nearly always too narrow, and 28 edges of absorption by as much, either way.", "The remaining notes are on the crystal's structure and ground state.", "Learned potentials relaxed some other structures of this formula and put them higher, and DFT didn't calculate them, so one may still be lower."]}, "run_times": {"this_property": ["Our DFT code, HSE06 single point with band energies (8 atoms, 80 k-points, bands at 2 k-points): 41 s on 16 vCPUs (Intel Xeon).", "Our DFT code, r²SCAN single point with independent-particle optics (8 atoms, 210 k-points, 105-point k-mesh for the optics, 55 bands, k·p interpolation between the k-points): 49 s on 4 vCPUs (Intel Xeon).", "Our DFT code, r²SCAN single point with independent-particle optics (8 atoms, 210 k-points, 1 k-point for the optics, 25 empty bands): 17 s on 4 vCPUs (Intel Xeon).", "Together these used 15 vCPU-minutes."]}}